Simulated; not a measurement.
{"formula": "RbNaSO4", "space_group": "P2_1/m", "property": "Bader charges", "method": {"name": "r²SCAN, with Bader's analysis of the density", "program": "our DFT code", "known_error": "In our tests on over 100 crystals, our DFT code's and VASP's mean charges of an element differed by 0.01 e in the median, and by about 0.3 e at most, in perchlorates, where our DFT code's match a calculation with all the electrons."}, "notes": ["A Bader charge is not an oxidation state: in a salt it's usually smaller, and in an alloy it also counts how the atoms share the space.", "Our own script averages the atoms' charges, and gives any maximum of the density on a bond between two like atoms of a non-metal or metalloid to those atoms.", "The remaining notes are on the crystal's structure and ground state.", "The gap in r²SCAN is typically 20 to 30% too narrow, by our tests."], "structure": {"cell": {"a": 4.996, "b": 5.53, "c": 7.712, "beta": 100.57}, "sites": [["Rb", "2e", 0.1912, 0.25, 0.1229], ["Na", "2e", 0.7864, 0.25, 0.4644], ["S", "2e", 0.3769, 0.25, 0.7063], ["O", "2e", 0.2816, 0.25, 0.51], ["O", "2e", 0.6782, 0.25, 0.7451], ["O", "4f", 0.2726, 0.029, 0.7797]], "relaxed_in": "r²SCAN", "starting_structure": "a calculated one from the Alexandria database"}, "values": {"mean_charges_e": {"Rb": 0.9, "Na": 0.9, "S": 4.04, "O": -1.46}, "mean_basin_volumes_Å3": {"Rb": 24.8, "Na": 8.7, "S": 3.6, "O": 16.9}}, "ground_state": {"method": "r²SCAN", "program": "our DFT code", "energy_above_hull_meV_per_atom": 13, "magnetic_order": "none"}, "run_times": {"this_property": ["Our DFT code, r²SCAN single point with Bader charges (14 atoms, 200 k-points): 15 s on 16 vCPUs (Intel Xeon)."]}}